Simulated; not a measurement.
{"formula": "NbB", "space_group": "Cmcm", "property": "electric field gradients and quadrupole couplings", "method": {"name": "r²SCAN", "program": "dft", "known_error": "In our tests on 74 crystals, 83 quadrupole couplings of various elements lay typically 10% from the measured ones, and within 25% four times in five, though small ones can be far off."}, "notes": ["The gradients are for atoms at rest. Vzz is the tensor's principal value of largest size. A coupling is the size of eQVzz/h, for the isotope's tabulated quadrupole moment Q (Stone, IAEA, INDC(NDS)-0833, 2021)."], "caution": "Some of these results are doubtful; see the notes after them.", "structure": {"cell": {"a": 3.299, "b": 8.744, "c": 3.166}, "sites": [["Nb", "4c", 0, 0.1453, 0.25], ["B", "4c", 0, 0.4417, 0.25]], "relaxed_in": "r²SCAN", "starting_structure": "a measured one from the Crystallography Open Database"}, "values": {"sites": {"Nb": {"Vzz_1e21_V_per_m2": 2.48, "asymmetry": 0.11, "isotope": "93Nb", "quadrupole_coupling_size_MHz": 19.2, "highest_NQR_line_MHz": 3.19}, "B": {"Vzz_1e21_V_per_m2": 0.27, "asymmetry": 0.97, "Vzz_axis": "along c", "isotope": "11B", "quadrupole_coupling_size_MHz": 0.268, "highest_NQR_line_MHz": 0.154}}}, "ground_state": {"method": "r²SCAN", "program": "dft", "energy_above_hull_meV_per_atom": 0, "magnetic_order": "none"}, "notes_on_the_results": {"notes": ["By Löwdin's projections, B's p orbital along the axis of Vzz holds 0.80 electrons, and the two across it 0.90 each on average. These counts move charge from anions to cations, so they compare only between sites with like neighbours, and to about 0.03 electron. So small an imbalance says little about the gradient.", "At Nb, a coarser mesh of k-points may change the gradient by up to a quarter, or by 0.04 × 10²¹ V/m² where it is small.", "Where the asymmetry is near 1, Vzz's sign and axis say little."]}, "run_times": {"this_property": ["r²SCAN single point with electric field gradients, 2 runs (4 atoms): 8 s (9,000 k-points) and 14 s (22,308 k-points) on 16 vCPUs (AMD EPYC).", "r²SCAN single point (4 atoms, 4,400 k-points): 21 s on 4 vCPUs (Intel Xeon).", "Together these used 7.3 vCPU-minutes."]}}